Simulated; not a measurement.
{"formula": "AgBiCr2O8", "space_group": "I-4", "property": "lattice thermal conductivity", "of": {"temperature_K": 300}, "method": {"name": "harmonic phonons by finite displacements in r²SCAN", "program": "Our DFT code for the forces and phonopy 4.13 for the interpolation, with our own scripts for the force constants and sums", "known_error": "In our tests of r²SCAN, 11 of 136 crystals with a measured structure had an imaginary mode, and in 7 crystals whose lowest mode was at 20i to 73i cm⁻¹, VASP's lay within 9 cm⁻¹ of it."}, "notes": ["The vibrations are calculated without spin–orbit coupling, which can shift them with such heavy atoms.", "The remaining notes are on the crystal's structure and ground state.", "The gap in r²SCAN is typically 20 to 30% too narrow, by our tests.", "With spin–orbit coupling a gap in r²SCAN is usually too narrow, so it needn't be nearer the real one than the gap without."], "structure": {"cell": {"a": 5.069, "c": 11.626}, "sites": [["Ag", "2a", 0, 0, 0], ["Bi", "2c", 0, 0.5, 0.25], ["Cr", "2b", 0, 0, 0.5], ["Cr", "2d", 0, 0.5, 0.75], ["O", "8g", 0.1232, 0.2398, 0.4201], ["O", "8g", 0.1295, 0.7435, 0.8259]], "relaxed_in": "r²SCAN", "starting_structure": "a measured one from the Crystallography Open Database"}, "values": {"conductivity_W_per_m_K": null}, "ground_state": {"method": "r²SCAN", "program": "our DFT code", "energy_above_hull_meV_per_atom": 0, "magnetic_order": "none"}, "notes_on_the_results": {"notes": ["No conductivity was calculated, since the Boltzmann equation needs every phonon to be real.", "There are imaginary modes at 1 of the 4 wavevectors that were calculated. The lowest calculated mode is 23i cm⁻¹ at Γ. It has 52% of its kinetic energy on Bi, 29% on O and 19% on Cr, and moves the atoms mostly along c. So the crystal would probably distort at 0 K, unless zero-point motion prevents it. Heat can make such a structure stable, which harmonic phonons can't show."]}, "run_times": {"this_property": ["Our DFT code, r²SCAN single point (12 atoms, 6×6×6 k-mesh): 25 s on 4 vCPUs (AMD EPYC).", "Our DFT code, r²SCAN single point, 84 runs: from 12 s (12 atoms, 6×6×6 k-mesh) to 61 s (24 atoms, 108 k-points) on 16 vCPUs (AMD EPYC), summing to 37 min.", "Our DFT code, r²SCAN DFPT permittivity and Born charges with their ground state (12 atoms, 128 k-points, further k-points of its own for the field's response): 10 s on 16 vCPUs (Intel Xeon).", "phonopy, phonon spectrum and thermal properties from given force constants (12 atoms): 5 s on 4 vCPUs (AMD EPYC).", "phonopy, phonon density of states from given force constants (12 atoms): 3 s on 4 vCPUs (AMD EPYC).", "Together these used 10 vCPU-hours."]}}